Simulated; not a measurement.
{"formula": "MgSiO3", "space_group": "P2_1/c", "property": "point defect", "of": {"defect": "Li on Mg's site", "site": ["Mg", "4e", 0.2441, 0.0127, 0.4573]}, "method": {"name": "r²SCAN supercell at one k-point, searched from several starting structures in PBEsol, corrected for its size, and set against HSE06's band edges, with the energies of the states that are stable or nearly so from a larger supercell of 160 atoms", "program": "VASP 6.6.1, with our DFT code for the band edges and the permittivity, and pydefect 0.10.1 for the correction", "known_error": "Twenty-four acceptors' levels were 0.26 eV from measured ones on average, and mostly too deep, and localised holes were up to 0.8 eV too deep; formation energies were 0.5 eV off for Schottky and Frenkel pairs, nearly all in halides, and a like calculation of neutral oxygen vacancies was 0.8 eV off; those tests had no larger supercell, with which 21 acceptors' error fell from 0.22 to 0.16 eV."}, "notes": ["Only the nearest neighbours are listed, so longer bonds may be left out. An element's sites are numbered in the order in which the structure lists them. HSE06 often makes so wide a gap too narrow, by a few tenths of an eV or, in the widest, by over 2 eV, so levels may lie further from one edge or both than is given, and one just inside the true gap may be missed. The edges' error also passes into the formation energies of charged states, and of those with a shallow or localised carrier.", "The remaining notes are on the crystal's structure and ground state.", "The gap in r²SCAN is typically 20 to 30% too narrow, by our tests."], "caution": "Some of these results are doubtful; see the notes after them.", "values": {"host_band_gap_eV": 6.72, "stable_charges": [0, -1], "further_charges_may_be_stable": true, "transition_levels": [{"charges": "0/-1", "above_valence_band_eV": 2.06, "below_conduction_band_eV": 4.66, "kind": "hole localised at the defect"}], "formation_energy_with_fermi_level_at_valence_band_top_eV": {"0": 1.17, "-1": 3.23}, "formation_energy_with_fermi_level_in_mid_gap_eV": -0.13, "growth_for_these_energies": {"favours_the_defect": "most", "chemical_potentials_from_elements_at_0_K_eV": {"Li": -3.07, "Mg": -5.11}, "in_equilibrium_with": ["O₂ gas at 1000 K and 1 bar", "solid Li₂Si₂O₅ from the Materials Project"]}, "unpaired_electrons": {"0": 1, "-1": 0}, "capture_of_a_carrier": {"charge_before": 0, "captures": "electron", "zero_phonon_line_eV": 4.66, "relaxation_energy_eV": 1.41, "mean_phonon_energy_meV": 85, "huang_rhys_factor": 16.7, "classical_barrier_to_nonradiative_capture_eV": 1.86, "emission_peak_if_radiative_eV": 3.25, "emission_width_at_300_K_eV": 0.85}}, "structure": {"cell": {"a": 9.375, "b": 8.81, "c": 5.166, "beta": 103.28}, "sites": [["Mg", "4e", 0.2441, 0.0127, 0.4573], ["Mg", "4e", 0.2489, 0.6536, 0.4652], ["Si", "4e", 0.0536, 0.1629, 0.825], ["Si", "4e", 0.4567, 0.159, 0.2527], ["O", "4e", 0.1057, 0.193, 0.1543], ["O", "4e", 0.1239, 0.6604, 0.7474], ["O", "4e", 0.1344, 0.0176, 0.7447], ["O", "4e", 0.3665, 0.6604, 0.1797], ["O", "4e", 0.3769, 0.5009, 0.6979], ["O", "4e", 0.3938, 0.2185, 0.5115]], "relaxed_in": "r²SCAN", "starting_structure": "a measured one from the Crystallography Open Database"}, "ground_state": {"method": "r²SCAN", "program": "our DFT code", "energy_above_hull_meV_per_atom": 0, "magnetic_order": "none"}, "notes_on_the_results": {"notes": ["Charges from +1 to −1 were calculated, in a supercell of 80 atoms whose images lie 9.6 Å apart. There, at one mean-value k-point, away from Γ, VASP relaxed 53 defect structures with PBEsol, and then, with r²SCAN, the best at each charge that the defect held. A relaxation stops, often at its first step in the second functional, once it is predicted to gain under 4 meV more in the first or 8 meV in the second, and that gain is counted. One that runs out of steps may have up to 50 meV left. The size correction (after Kumagai and Oba) uses a static permittivity of 6.0 to 7.5 by axis. Each of two sites of Mg had its own search through the charges. The numbers here are for the site Mg1, on which the defect costs least in r²SCAN, to within 0.05 eV, at a charge of 0.", "Aligned by the mean electrostatic potential, HSE06's valence-band top lies 0.88 eV below r²SCAN's, and its conduction-band bottom 0.22 eV above r²SCAN's, whose gap is 5.63 eV with the supercell's settings. Unless it is said below, a deep level stays put while those edges move, so its depth changes by that edge's shift.", "With r²SCAN, VASP also relaxed the states that are stable or nearly so in a larger supercell, of 160 atoms whose images lie 12.3 Å apart, and corrected them likewise. That changed their energies by +0.01 eV at 0 with the hole trapped and 0.00 eV at −1. The results include those changes, while the structures, the relaxation that follows a capture and any other state's energy are the first cell's. Counting from the valence-band top, the first cell alone gave (0/−1) at 2.07 eV.", "At the level (0/−1) the hole is localised on a single O (one with 1 Li, 1 Mg and 1 Si neighbours). Its energy is taken from the orbital that it empties, in the distorted cell with that orbital filled, since r²SCAN would spread it out, and moves with the valence-band top from r²SCAN to HSE06. It isn't known whether the defect can turn positive, since no starting structure put a second hole into the first one's distortion.", "At a charge of −1, it has 6 O at 2.01 to 2.59 Å, where Mg had 6 O at 1.99 to 2.39 Å. At a charge of 0 the defect has the localised hole. 83% of its orbital is on one O. The O's bond to Si, of 1.57 Å, lengthens by 0.10 Å, its bond to Mg, of 1.96 Å, lengthens by 0.16 Å, and its bond to Li, of 2.10 Å, lengthens by 0.13 Å.", "At a charge of 0 the defect can capture an electron from the conduction-band bottom, which frees 4.66 eV. The atoms then move, by 1.8 amu^½ Å in mass-weighted distance, and give 1.41 eV to phonons, so the emission peaks at 3.25 eV. Of that relaxation, 0.43 eV is the correction for the cell's size, mostly for the ions' polarisation beyond it. The motion and its forces are only those within the cell. By the forces that set off that motion, the phonons' mean energy is 85 meV, and so the Huang–Rhys factor is 17. That makes the band 0.81 eV wide at half its height in the cold, and 0.85 eV at 300 K. The two states' parabolas cross 1.9 eV up, which is the classical barrier to capture without light. Any error in HSE06's gap passes into these energies. Stiff modes rule the phonons' mean energy, so the Huang–Rhys factor is a lower bound. The electron is taken from its band's edge, though by this method it first traps itself in this crystal, by 0.41 eV, which would lower the zero-phonon line by as much. In our tests in GaN, this method's emission peaks were 0.15 to 0.9 eV too low.", "The levels on the other site are only for information, and are from r²SCAN's energies in the first supercell, counted from HSE06's valence-band top. On Mg2 it costs 0.45 eV more in mid-gap, and has (0/−1) at 2.05 eV.", "These further numbers aren't settled. A state at a charge of +1 isn't counted, since this method can't put a further, loosely held hole on the same footing as the trapped first one. If it is counted, then by r²SCAN's own states, at +1, 0 and −1, without the trapped one, (+1/0) lies 0.67 eV above the valence-band top.", "By this method a hole also traps itself in the perfect crystal, by 1.08 eV, so no more than the rest of its depth binds it to the defect.", "O₂ is taken as no richer than at 1000 K and 1 bar, and all else is at 0 K. With the Fermi level less than 3.49 eV below the conduction-band bottom its energy is below zero, so it would form until it had pushed the Fermi level back."]}, "run_times": {"this_property": ["Our DFT code, r²SCAN single point (40 atoms, 24 k-points): 24 s on 4 vCPUs (Intel Xeon 6975P-C).", "Our DFT code, HSE06 single point with band energies (40 atoms, 16 k-points, bands at 4 k-points): 3.5 min on 16 vCPUs (AMD EPYC).", "Our DFT code, r²SCAN single point with band energies (40 atoms, 54 k-points, bands at 4 k-points): 43 s on 4 vCPUs (AMD EPYC 7R13).", "Our DFT code, r²SCAN DFPT Γ-point phonons, permittivity and Born charges with their ground state (40 atoms, 24 k-points, further k-points of its own for the field's response): 2.1 min on 16 vCPUs (AMD EPYC).", "pydefect, finite-size charge corrections, 67 runs: 1 to 4 s each on 4 vCPUs, summing to 2.4 min.", "Its runs, timed or not, include those on the perfect crystal, and any on an element, but not those behind its hull of competing phases."]}}